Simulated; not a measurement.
{"material": "amorphous Al₈₀Mg₁₄Ta₆ oxide", "nominal_atomic_percent": {"Al": 32.13, "Mg": 5.62, "O": 59.84, "Ta": 2.41}, "how_its_cells_were_made": "The learned potential PET-MAD-S 1.6 cooled 6 melts of about 100 atoms (starting temperature 3200 to 3500 K) at 71 to 78 K/ps, with its pressure corrected to DFT's, to 45% of their starting temperature, and then to 300 K in a few ps. VASP, in r²SCAN+rVV10 without spin, then relaxed each glass's atoms and volume at 0 K. Springs kept the hot anions from pairing. So fast a quench leaves more disorder than a real glass has, and the composition may really crystallise or unmix.", "cell": "Number 4 of 6. One cell's values scatter about the glass's.", "atoms_in_the_cell": {"Al": 33, "Mg": 5, "O": 62, "Ta": 3}, "structure": {"method": "A learned potential's quench, last relaxed in r²SCAN+rVV10 by our DFT code.", "cubic_cell_side_angstrom": 10.273, "positions_angstrom": {"Al": [[6.56, 2.3, 7.51], [2.64, 8.15, 1.49], [0.63, 5.68, 2.15], [9.9, 8.03, 1.25], [8.61, 1.27, 5.08], [2.21, 8.77, 6.43], [6.51, 1.44, 10.27], [4.75, 4.57, 9.21], [5.89, 1.17, 4.25], [6.98, 6.89, 5.25], [2.23, 2.39, 8.81], [9.03, 0.67, 8.1], [10.1, 6.77, 4.6], [0.79, 10.17, 3.1], [8.02, 4.15, 5.49], [1.07, 1.22, 5.83], [5.01, 4.15, 4.78], [0.13, 4.01, 4.27], [5.19, 3.67, 2.09], [2.72, 4.92, 0.55], [9.12, 6.76, 9.27], [2.61, 3.68, 6.04], [1.1, 9.74, 9.27], [3.85, 0.92, 6.46], [1.3, 6.15, 7.89], [9.7, 8.47, 6.67], [7.82, 4.48, 8.72], [4.01, 6.75, 6.54], [0.29, 4.59, 9.97], [3.66, 9.39, 4.13], [6.05, 7.16, 8.25], [7.0, 8.75, 0.05], [8.26, 0.34, 2.19]], "Mg": [[6.27, 9.78, 6.85], [10.14, 3.57, 7.35], [0.35, 1.74, 0.56], [3.0, 6.33, 3.85], [4.28, 9.97, 9.08]], "O": [[7.97, 3.61, 7.16], [2.31, 1.98, 7.1], [1.48, 4.63, 6.99], [10.02, 7.15, 2.83], [7.54, 1.45, 8.8], [8.99, 1.88, 1.75], [9.58, 4.5, 2.71], [1.3, 2.9, 4.99], [4.15, 7.69, 2.67], [4.82, 1.13, 0.0], [8.77, 2.95, 4.43], [0.73, 8.02, 5.5], [8.56, 3.98, 0.08], [7.0, 1.58, 5.89], [4.17, 2.79, 5.68], [4.72, 6.03, 8.2], [0.59, 2.96, 9.2], [4.45, 0.39, 2.97], [7.44, 6.24, 8.74], [6.49, 2.68, 1.22], [3.74, 5.22, 5.63], [7.11, 10.27, 0.9], [6.09, 8.85, 8.8], [3.46, 7.91, 5.18], [3.73, 2.74, 1.75], [9.91, 6.19, 0.55], [6.18, 3.67, 8.77], [9.57, 5.07, 8.53], [6.17, 7.4, 0.72], [1.56, 1.06, 1.99], [5.19, 1.18, 7.65], [8.64, 8.21, 10.22], [9.65, 9.58, 2.17], [5.85, 7.51, 6.49], [5.02, 10.24, 5.26], [1.22, 4.13, 1.19], [6.78, 4.91, 2.2], [2.28, 6.37, 1.69], [8.59, 7.47, 5.52], [1.15, 8.55, 0.38], [6.56, 5.09, 5.28], [1.21, 5.48, 3.95], [4.59, 5.08, 0.68], [2.47, 0.17, 5.26], [10.17, 7.36, 8.01], [4.51, 5.04, 3.23], [0.85, 9.66, 7.42], [2.25, 0.86, 9.7], [10.2, 0.52, 4.54], [9.49, 5.13, 5.38], [8.37, 9.63, 7.08], [6.62, 7.32, 3.61], [3.33, 3.61, 9.34], [2.53, 7.24, 7.37], [2.15, 9.04, 3.02], [5.78, 2.88, 3.7], [1.75, 5.61, 9.48], [3.49, 9.63, 7.39], [7.5, 0.53, 3.74], [9.9, 0.38, 9.56], [9.74, 1.66, 6.73], [3.64, 9.29, 0.62]], "Ta": [[3.46, 0.91, 1.41], [5.6, 6.58, 2.27], [8.15, 3.62, 1.84]]}}, "density": {"method": "The volume that VASP's r²SCAN+rVV10 gave after the learned potential's quench.", "known_error": "It was 4% from the measured density (root mean square) in 45 oxide glasses and dense films.", "g_per_cm3": 3.9}, "thermal_conductivity": {"method": "Calculated by the harmonic theory of Allen and Feldman, in r²SCAN+rVV10 without spin, by our plane-wave PAW DFT code. That relaxed the cell's atoms again at its volume, to 0.003 eV/Å, and found its force constants by perturbation theory, at 500 eV and Γ. They were interpolated to 4×4×4 wavevectors, with the long-ranged forces of the Born charges. A mode's diffusivity sums its couplings to the others by the heat flux, and we gave that sum's delta function a Gaussian's standard deviation of 1.4 meV, which is four spacings of the lower half of the modes. The modes have Bose–Einstein statistics, and the structure is frozen at every temperature. Anharmonicity, the long free paths of sound waves, any electrons' heat and a film's interfaces are left out.", "known_error": "It usually reads low, and it failed its check on films. For about 55 bulk oxide glasses at room temperature, it gave a median 0.8 of the measured value, and 0.65 to 1.1 for eight in ten. About a quarter of those were measured as diffusivities, which we multiplied by our own heat capacities. For 19 oxide and nitride films the median was 0.8 too, but that range was 0.5 to 1.6, and it predicted the changes between one laboratory's films no better than assuming none. In–Zn and In–Ga–Zn oxides read 0.45 to 0.75, and no oxide of Hf or Zr could be checked. Other temperatures are nearly unchecked, and the cold values can be much lower still, as Si₃N₄'s was at 100 K.", "at_300_k_w_per_m_k": 1.42, "along_x_y_and_z_at_300_k_w_per_m_k": [1.48, 1.41, 1.38], "by_temperature_w_per_m_k": {"100 K": 0.521, "150 K": 0.844, "200 K": 1.1, "250 K": 1.29, "300 K": 1.42, "400 K": 1.6, "500 K": 1.7, "600 K": 1.76}}, "dielectric_response": {"method": "Perturbation theory in r²SCAN+rVV10 by our DFT code, on a shifted 2×2×2 mesh, with the ions' part from the harmonic modes at Γ. One soft mode can dominate that part in a cell.", "known_error": "These weren't themselves checked against measurements. In 356 oxide cells both constants were a median 2% above those of a method in VASP, whose static constant erred by about 25% against measured oxides. That one was 1.6 to 1.8 times too high for five of nine films with much La or Zr, and only 0.4 to 0.6 of the four highest measured constants, those of Nb₂O₅, SrTa₂O₆, LaLuO₃ and a bismuth borate.", "electronic_dielectric_constant": 3.05, "static_dielectric_constant": 11.4, "mean_born_charges_e": {"Al": 2.84, "Mg": 2.11, "O": -1.94, "Ta": 5.34}}, "run_times": ["r²SCAN+rVV10 relaxation, perturbation theory with a field and Allen–Feldman sums in our DFT code (103 atoms): 426 s on 16 vCPUs (AMD EPYC)."]}